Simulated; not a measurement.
{"formula": "Zr4CuSi", "space_group": "P4/mcc", "property": "orbital make-up of the electronic states", "method": {"name": "r²SCAN, with Löwdin's projections of the states", "program": "our DFT code", "known_error": "In our tests on 61 crystals, our DFT code and VASP agreed within 0.05 eV on a centre and 1 point on a share nine times in ten, but another choice of orbitals often changes a share by 10 to 60% of itself, and typically moves a centre by 0.1 eV, or by 0.3 for an early metal's d and 0.7 for a metal's p."}, "notes": ["Our DFT code projects the states on free atoms' orbitals, made orthogonal by Löwdin's method, and our own script averages over energy, so counts and shares are approximate.", "A shell's centre is the mean energy of the middle 80% of its filled states, over all its element's atoms, and its marks are the means around their 10% and 90% points. Its count includes its share of the bonds, so a formally empty shell has one too.", "Energies are from the Fermi level, and states are counted down to −12 eV, or −17 for Zr 4d and Si 3p. A shell may have gaps between its marks, so its centre is a mean and needn't be a level. Weight in a distant band can pull a mark far out, and the centre too.", "Densities of states are of both spins, and are converged to about 5%, except beside narrow peaks and in dips. Those at the Fermi level are averaged over about 0.1 eV, so beside a steep edge they take in its tail.", "The rest of the states lies in shells that aren't named, such as most elements' outer s, or in no orbital, as between the atoms. Most metals' empty p shells aren't projected on, so their neighbours' counts and shares take in part of that weight."], "caution": "The crystal's structure or ground state is in some doubt; see the notes after the results.", "values": {"filled_shells": {"Zr 4d": {"electrons_per_atom": 3.1, "centre_eV": -1.42, "lower_mark_eV": -3.9, "upper_mark_eV": -0.3}, "Cu 3d": {"electrons_per_atom": 9.6, "centre_eV": -3.47, "lower_mark_eV": -4.0, "upper_mark_eV": -2.6}, "Si 3p": {"electrons_per_atom": 3.0, "centre_eV": -2.94, "lower_mark_eV": -6.1, "upper_mark_eV": -1.0}}, "states_at_the_fermi_level_per_eV_per_atom": 1.0, "mean_states_per_eV_per_atom_in_ranges_from_the_fermi_level": {"−1.5 to 0 eV": 1.1, "−0.3 to 0 eV": 1.01, "0 to 0.3 eV": 0.83, "0 to 1.5 eV": 0.73}, "shares_at_the_fermi_level_percent": {"Zr 4d": 80, "Si 3p": 3, "Cu 3d": 2, "the rest": 15}, "states_at_the_fermi_level_per_eV_per_atom_of_its_element": {"Zr 4d": 1.2, "Cu 3d": 0.14, "Si 3p": 0.17}}, "structure": {"cell": {"a": 6.642, "c": 5.246}, "sites": [["Zr", "8m", 0.1569, 0.3455, 0], ["Cu", "2a", 0, 0, 0.25], ["Si", "2c", 0.5, 0.5, 0.25]], "relaxed_in": "r²SCAN", "starting_structure": "a calculated one from the Alexandria database"}, "ground_state": {"method": "r²SCAN", "program": "our DFT code", "energy_above_hull_meV_per_atom": 38, "magnetic_order": "ferromagnetic", "kind_of_order_is_decided_in_this_method": false}, "notes_on_the_results": {"notes": ["Within 1.5 eV of the Fermi level the density of states, per eV and atom and averaged over about 0.1 eV, is highest (1.33) at −0.70 eV. It stays above half of that from −1.53 to +0.47 eV, which reaches beyond those 1.5 eV. Within 1.5 eV of the Fermi level it is lowest (0.65) at +1.15 eV.", "The remaining notes are on the crystal's structure and ground state.", "The magnetic order is undecided, since the lowest states are too close to rank with confidence. DFT often gives a metal weak moments that the real one lacks, so this one's may not be real."]}, "run_times": {"this_property": ["Our DFT code, r²SCAN single point with density of states (12 atoms, 252 k-points, 1,300-point k-mesh for the density of states, spin-polarised): 70 s on 16 vCPUs (AMD EPYC)."]}}